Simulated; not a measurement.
{"material": "amorphous Sn₈Ge₆Te₈₆", "family": "selector and phase-change alloys", "design": {"base": "Te", "second": "Sn", "second_percent": 8, "third": "Ge", "third_percent": 6, "fourth": null, "fourth_percent": 0}, "nominal_atomic_percent": {"Ge": 6.0, "Sn": 8.0, "Te": 86.0}, "method": "A learned potential (a NEP) cooled 6 melts of about 100 atoms (starting temperature 1200 K) at 0.7 K/ps, under 0.3 GPa, and another, PET-MAD, annealed them. r²SCAN+rVV10 then relaxed each glass's atoms and volume at 0 K. The melts were cooled under a load, which was chosen to bring six trial glasses near their measured densities. So fast a quench leaves more disorder than a real glass has, and the composition may really crystallise or unmix. VASP then calculated the cells in r²SCAN+rVV10 at one k-point, without spin. A cell counts as relaxed if no force is over 0.15 eV/Å. A learned potential proposes how the ions follow a strain or a field, and directions in which it slides are pinned. That can leave one cell's modulus a fifth too high. The moduli are Voigt's averages, an upper bound. Neighbours are counted within 0.4 Å of the sum of their covalent radii but not across four-membered rings, and their means are over the atoms. The mean bond length averages each kind of bond's median. The formation energy is from the elements' crystals and molecules, whose runs had their own cutoff and k-meshes, with no correction. The electrons' responses are plain r²SCAN's. The spectrum is of independent electrons on a finer mesh, with the empty bands raised by HSE06's shift. Tauc's line is fitted where α is 100,000 to 400,000 per cm. The index is at 1550 nm, from that spectrum alone. The index leaves out the defects' absorption, below the Tauc gap or under 0.25 eV in r²SCAN. A nearly gapless cell's index can be a fifth from the others'.", "check_against_measurements": {"summary": "Against measurements on chalcogenide films and glasses, this method's mean error, and its root-mean-square error in a change, were: density 3% low and 4% (32 cases, and 1 with no value); Young's modulus 14% low and 20% (32 cases); index 7% high and 11% (18 cases); dielectric constant κ 4% high and 24% (8 cases, and 2 with no value); Tauc gap 22% low and 29% (27 cases). Over amorphous materials of all sorts, they were 1% high and 2% for 50 bond lengths, and 1% high and 13% for 53 coordination numbers. Between like materials the Tauc gap did no better than predicting no change. There were too few cases to judge dielectric constant κ. No formation energy or thermal conductivity was compared.", "properties": {"density": {"bar": "met", "least_change_taken_as_resolved": "10%"}, "Young's modulus": {"bar": "missed, with an error in a change of 20%, against a bar of 13% and 44% for predicting no change", "least_change_taken_as_resolved": "22%"}, "refractive index": {"bar": "missed, with an error in a change of 11%, against a bar of 3.5% and 22% for predicting no change", "least_change_taken_as_resolved": "13%"}, "mean bond length": {"bar": "missed, with an error in a change of 2.7% among films, against a bar of 2% and 22% for predicting no change", "least_change_taken_as_resolved": "4%"}, "mean coordination number": {"bar": "missed, with an error in a change of 13% (15% among films), against a bar of 10% and 69% for predicting no change", "least_change_taken_as_resolved": "17%"}}, "failed": {"Tauc gap, between like materials": "an error in a change of 29%, against a bar of 9% and 24% for predicting no change"}}, "remarks": ["Tauc's line is fitted to the cells' mean r²SCAN spectrum of independent electrons, raised by that much, where α is 100,000 to 400,000 cm⁻¹."], "density_g_per_cm3": {"mean": 5.744, "standard_error": 0.021, "cells": 6}, "youngs_modulus_gpa": {"mean": 20.643, "standard_error": 0.996, "cells": 6}, "refractive_index": {"mean": 5.04, "standard_error": 0.067, "cells": 4}, "tauc_gap_ev": {"mean": 0.347, "standard_error": 0.023, "cells": 4}, "mean_coordination": {"mean": 2.58, "standard_error": 0.023, "cells": 6}, "mean_bond_length_angstrom": {"mean": 2.858, "standard_error": 0.006, "cells": 6}, "formation_energy_ev_per_atom": {"mean": 0.057, "standard_error": 0.003, "cells": 6}, "reuss_lower_bound_on_youngs_modulus_gpa": 18.887, "neighbours": {"Ge": {"Sn": {"number": 0.028, "median_distance_angstrom": 2.782}, "Te": {"number": 3.861, "median_distance_angstrom": 2.639}}, "Sn": {"Ge": {"number": 0.021, "median_distance_angstrom": 2.782}, "Te": {"number": 3.688, "median_distance_angstrom": 3.023}}, "Te": {"Ge": {"number": 0.269, "median_distance_angstrom": 2.639}, "Sn": {"number": 0.343, "median_distance_angstrom": 3.023}, "Te": {"number": 1.771, "median_distance_angstrom": 2.862}}}, "spectrum": {"note": "Near and below the gap it includes the defect states that so fast a quench leaves.", "photon_energy_ev": [0.3, 0.8, 1.3, 1.8, 2.3, 2.8, 3.3], "epsilon_2": [11.461, 12.496, 17.151, 21.432, 21.792, 18.378, 14.063]}, "notes_on_the_results": {"remarks": ["Cell 1 gave no response to a field. Its gap in r²SCAN is under 0.25 eV, which is too narrow for a finite field.", "Cell 2 gave no response to a field. Its gap in r²SCAN is under 0.25 eV, which is too narrow for a finite field.", "Cell 3 gave no response to a field. Its Born charges missed their sum rule by over 0.1 e an atom, as a stalled run's can, and it is left out.", "Cell 4 gave no response to a field. Its gap in r²SCAN is under 0.25 eV, which is too narrow for a finite field.", "HSE06's highest filled and lowest empty levels at Γ, which may be a defect's, lie 0.49, 0.37, 0.63, 0.39 eV apart in the cells. It puts the six levels on each side of the gap 0.24 eV further apart, on average, than r²SCAN does.", "The cells' own indices are 5.221, 5.056, 4.957, 4.925, and those cells' mean density is 5.748 g/cm³.", "These cells' mean spectrum absorbs at the index's wavelength (α is about 100,000 cm⁻¹), so that figure is the real part."]}, "run_times": ["melt and quench on a learned NEP in LAMMPS, and an anneal on PET-MAD-S 1.6, 6 runs (100 atoms): 918 to 974 s each on 4 vCPUs (AMD EPYC).", "r²SCAN+rVV10 relaxation in VASP, 6 runs (100 atoms): 821 to 1,880 s each on 16 vCPUs (AMD EPYC, Intel Xeon).", "r²SCAN response to a field in VASP, with no result, 3 runs: 110 to 133 s each on 16 vCPUs (AMD EPYC).", "r²SCAN+rVV10 elastic constants in VASP, 6 runs (100 atoms): 1,141 to 2,086 s each on 16 vCPUs (AMD EPYC, Intel Xeon).", "HSE06 levels in VASP, 4 runs (100 atoms): 220 to 284 s each on 16 vCPUs (AMD EPYC).", "r²SCAN optical spectrum in VASP, 4 runs (100 atoms): 652 to 795 s each on 16 vCPUs (AMD EPYC).", "r²SCAN response to a field in VASP (100 atoms): 6,120 s on 16 vCPUs (Intel Xeon)."]}